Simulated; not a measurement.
{"formula": "Sc5Ge3", "space_group": "P6_3/mcm", "property": "relaxed structure and ground state", "method": {"name": "r²SCAN+D3", "program": "dft", "in_general": "The crystal is relaxed with density functional theory in a plane-wave PAW code, using r²SCAN+D3, with spin. That is r²SCAN, a meta-GGA functional, with the D3(BJ) correction for dispersion forces. DFT starts from a learned potential's guess (PET-MAD or PET-OMat) where that lies near the starting structure, and from the starting structure too where the guess goes far. A few collinear magnetic orders are tried wherever a moment survives, and the relaxation keeps the starting symmetry unless such an order lowers it. All this is at 0 K, for perfectly ordered crystals, without zero-point energy, spin–orbit coupling or a Hubbard U. D3 adds an attraction between pairs of atoms, whose strength goes by their elements and their numbers of neighbours. It is used with Becke–Johnson damping and without its three-body term. D4 has one, but its pair terms differ too, since they depend on charges and have other fitted numbers. In the binding between layers, chains or molecules, that difference outweighed the triples in about half of 38 crystals that we compared. For some elements the pairs' strength can change abruptly with the number of neighbours, which put steps of up to 75 meV per atom in the energies of their measured crystals as we scaled the cells. Such steps turned up with Cr, Mn, Fe, Co, Ni, Ge, Mo, Tc, Ru, Pd, In, Sn, W, Re, Tl and Pb, though seldom with some of them."}, "notes": ["The dispersion term of r²SCAN+D3 can change abruptly with an atom's number of neighbours. As we scaled measured crystals' cells, this put steps of up to 5 meV per atom in the energies of some with Ge. We didn't check this crystal or its elements' references for such a step. One could make its cell and energy wrong."], "values": {"volume_Å3_per_atom": 19.76, "density_g_per_cm3": 4.65, "formation_energy_eV_per_atom": -0.952, "band_gap_eV": 0.0, "magnetic_order": "none"}, "structure": {"cell": {"a": 7.896, "c": 5.854}, "sites": [["Sc", "4d", "1/3", "2/3", 0], ["Sc", "6g", 0.2408, 0, 0.25], ["Ge", "6g", 0.6068, 0, 0.25]], "relaxed_in": "r²SCAN+D3", "starting_structure": "a calculated one from the Materials Project", "before_relaxation": {"space_group": "P6_3/mcm", "cell": {"a": 7.943, "c": 5.912}, "sites": [["Sc", "4d", "1/3", "2/3", 0], ["Sc", "6g", 0.2408, 0, 0.25], ["Ge", "6g", 0.6067, 0, 0.25]]}}, "notes_on_the_results": {"notes": ["Relaxed Sc₅Ge₃: space group P6_3/mcm, 16 atoms in the primitive cell, 19.76 Å³ per atom, 4.65 g/cm³", "Neighbours: Sc1 has 6 Ge at 2.84 Å and 8 Sc (2 at 2.93 and 6 at 3.40 Å). Sc2 has 5 Ge (2 at 2.71, 1 at 2.89 and 2 at 3.16 Å) and 10 Sc (2 at 3.29, 4 at 3.40 and 4 at 3.49 Å). Ge has 9 Sc at 2.71 to 3.16 Å. The shortest Ge–Ge distance is 3.38 Å.", "Formation energy: −0.952 eV per atom, from hcp Sc (space group P6_3/mmc, ferromagnetic in r²SCAN+D3, unlike the real metal; the moments lower it by about 40 meV per atom) and Ge (space group Fd-3m).", "Magnetism: no moments. No lower state came from starting with parallel or opposed spins.", "Band gap (r²SCAN+D3): none, so it is a metal. The density of states at the Fermi level, averaged over about 0.1 eV, is 0.53 per eV per atom."]}, "run_times": {"this_calculation": ["r²SCAN+D3 single point, 7 runs (16 atoms): from 24 s (150 k-points, light settings) to 91 s (150 k-points, spin-polarised, light settings) on 4 vCPUs (Intel Xeon), summing to 5.8 min.", "r²SCAN+D3 single point, 4 runs: from 10 s (16 atoms, 150 k-points, spin-polarised, light settings) to 52 s (32 atoms, 75 k-points, spin-polarised, light settings) on 16 vCPUs, summing to 1.9 min.", "r²SCAN+D3 relaxation (16 atoms, 175 k-points, 5 steps): 6 s on 16 vCPUs (AMD EPYC).", "r²SCAN+D3 single point with band energies (16 atoms, 175 k-points, bands at 92 k-points): 12 s on 16 vCPUs (AMD EPYC).", "s-dftd3, D3 dispersion energies at several volumes (16 atoms): 1 s on 4 vCPUs (Intel Xeon).", "Together these used 59 vCPU-minutes."]}}